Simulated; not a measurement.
{"formula": "TlSmMo2O8", "space_group": "P4/nnc", "property": "large polarons", "method": {"name": "r²SCAN, by Fröhlich's model and Feynman's solution of it, from the band masses, the Born charges and the vibrations at Γ", "program": "our DFT code", "known_error": "In our tests on six simple semiconductors and halides, the electrons' coupling lay within 20% of the value that follows from measurements in five (listed by Devreese, arXiv:cond-mat/0004497) and was half of it in CuCl (whose measured phonon we took from memory), and holes, edges of d or f bands and compounds of Pb, Bi or Po weren't tested; none of those tests used our PAW files with 4f in the core."}, "notes": ["Spin–orbit coupling is left out. Where an edge is made of the levels of Tl, other than s levels, it can change that carrier's mass severalfold, and the other values change with the mass.", "With 4f held in the core, the band edges are those of the other electrons, and the real crystal may have a 4f level between them.", "Masses are in electron masses, at the polar phonons' energy from each band edge, and α is the Fröhlich coupling. The model leaves out short-range forces, which can trap a carrier whatever its α.", "Here k is in the reciprocal vectors of the cell that is given.", "The remaining notes are on the crystal's structure and ground state.", "Sm is calculated as trivalent, with its 4f electrons held in the core, so their moment and levels are left out. Its PAW file is pslibrary's, regenerated with an added f projector that was set by agreement with VASP.", "Sm's empty 4f level may really lie below the conduction band, and narrow the gap.", "The gap in r²SCAN is usually too narrow, unless a real 4f level lies inside it.", "The ground state's values with spin–orbit coupling are our DFT code's without it, plus the changes that VASP finds in r²SCAN, since our DFT code can't add it with our PAW files that hold 4f electrons in the core."], "caution": "Some of these results are doubtful; see the notes after them.", "values": {"electron_frohlich_coupling": 4.6, "electron_polaron_binding_meV": 165, "electron_polaron_mass_m_e": 4.1, "hole_frohlich_coupling": 6.36, "hole_polaron_binding_meV": null, "hole_polaron_mass_m_e": null, "mean_longitudinal_polar_phonon_meV": 34}, "structure": {"origin_choice": 2, "cell": {"a": 6.256, "c": 9.491}, "sites": [["Tl", "2a", 0.25, 0.25, 0.25], ["Sm", "2b", 0.25, 0.25, 0.75], ["Mo", "4d", 0.25, 0.75, 0], ["O", "16k", 0.0541, 0.636, 0.1116]], "relaxed_in": "r²SCAN", "starting_structure": "a calculated one from the Materials Project"}, "ground_state": {"method": "r²SCAN", "program": "our DFT code", "energy_above_hull_meV_per_atom": 0, "magnetic_order_without_4f_moments": "none"}, "notes_on_the_results": {"notes": ["ε∞ is 4.02 and ε₀ is 14.4, and 1/ε∞ − 1/ε₀, as a mean over directions, is 0.179. The longitudinal polar modes that screen most lie between 6 and 114 meV. One mean stands for them only roughly.", "Electrons, at a point near k = (0.5, 0.5, 0.25): the conductivity mass is 1.3, and α uses ⟨√m⟩² = 1.3. Summed over the polar modes, α is 4.60, and with a mean phonon of 34 meV the length √(ħ/2mω) is 9.5 Å. The polaron is bound by 165 meV, and its mass is 4.1.", "Holes, at A: the conductivity mass is 2.2, and α uses ⟨√m⟩² = 2.5, over 2 bands. Summed over the polar modes, α is 6.36, and with a mean phonon of 34 meV the length √(ħ/2mω) is 6.8 Å. The polaron is bound by 244 meV, and its mass is 39. With the band's anisotropy, the coupling is taken to add to the polaron's mass as α = 7.26 would in a round band. The bands' mixing, which is left out, would make the polaron heavier. By direction and band, the masses run from about 0.90 to 6.7 or more, so one mass stands for them only roughly. The polaron's binding and mass count as no value, since so strongly coupled a carrier may well trap itself and hop, which a large polaron's model doesn't describe."]}, "run_times": {"this_property": ["Our DFT code, r²SCAN DFPT Γ-point phonons, permittivity and Born charges with their ground state (24 atoms, 36 k-points): 4.0 min on 16 vCPUs (AMD EPYC).", "Our DFT code, r²SCAN single point with band energies, 2 runs (24 atoms, 36 k-points, bands at 49 k-points): 15 to 16 s each on 16 vCPUs (Intel Xeon).", "Together these used 72 vCPU-minutes."]}}